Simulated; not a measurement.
{"formula": "RaMn2F6", "space_group": "P-31m", "property": "refractive index and optical absorption", "method": {"name": "r²SCAN+U by independent particles, moved to HSE06's gap, without excitons, local fields, phonons or spin–orbit coupling", "program": "dft", "known_error": "We have no test on magnets, and in our tests on 54 other crystals with direct gaps over 1.2 eV, it missed the refractive index measured below the gap by 3% on average."}, "notes": ["In a magnet one shift for all transitions is crude, and those within an ion's own shell, which colour many such crystals, are missing.", "The onsets share the error of HSE06's gap. We have no test on such salts of divalent manganese, and in our tests on ten ionic halides without moments, to which it gave 4 to 6 eV, HSE06 was 1.1 to 2.6 eV narrower than the measured band gap.", "The remaining notes are on the crystal's structure and ground state.", "Nearly all the compounds of Ra from which the hull is built are copies of like elements' compounds, so a missing competing phase is likelier than usual.", "In our tests on five chlorides and bromides, the gap in r²SCAN with a U was up to 1.5 eV too narrow. We have tested no fluoride, whose gap may be several eV too narrow.", "r²SCAN+U can choose the wrong magnetic order, or give one to a crystal that really has none."], "caution": "The crystal's structure or ground state is in some doubt; see the notes after the results.", "values": {"refractive_index_at_long_wavelengths": 1.47, "electronic_permittivity": 2.17, "refractive_index_at_589_nm": 1.48, "birefringence_at_long_wavelengths": 0.003, "birefringence_at_589_nm": 0.003, "abbe_number": 77, "onset_of_direct_absorption_at_1_per_μm_eV": 5.93, "onset_above_band_gap_eV": 1.6, "onset_of_direct_absorption_at_10_per_μm_eV": 8.68, "direct_absorption_at_589_nm_per_μm": 0, "efficiency_of_an_ideal_solar_cell_0.5_μm_thick_by_direct_absorption_percent": 0.0}, "structure": {"cell": {"a": 5.629, "c": 5.697}, "sites": [["Ra", "1a", 0, 0, 0], ["Mn", "2d", "1/3", "2/3", 0.5], ["F", "6k", 0.3783, 0, 0.2933]], "relaxed_in": "r²SCAN+U (U = 1.7 eV on Mn)", "starting_structure": "a guess, made by putting other elements into another crystal's structure, with its cell estimated from like compounds, by learned potentials and a fit to DFT's volumes"}, "ground_state": {"method": "r²SCAN+U", "program": "dft", "energy_above_hull_meV_per_atom": 29, "magnetic_order": "ferromagnetic", "kind_of_order_is_decided_in_this_method": false}, "notes_on_the_results": {"notes": ["Every transition is moved up by 1.16 eV, which makes the least direct gap 4.51 eV, as in HSE06. The band gap in HSE06 is 4.33 eV, and without phonons nothing is absorbed between the two.", "The transition across r²SCAN+U's least direct gap, at Γ, is forbidden or nearly so: its Kane energy 2|p|²/m is under 0.01 eV. No transition at that point up to 3.0 eV higher has a mean Kane energy of 1 eV.", "Direct absorption that is under 1 per μm, but can still matter in a thick piece, begins at the least direct gap of 4.51 eV.", "Some polarisation reaches 1 per μm at 5.90 eV, and at 6.11 eV all of them do, a spread of 0.21 eV. By axis, it is first reached at 5.90 eV across c and 6.11 eV along c.", "Up to 12 eV, the mean ε₂, smoothed by 0.1 eV, has peaks of 1.9 at 10.4 eV and 1.8 at 11.2 eV.", "The remaining notes are on the crystal's structure and ground state.", "The magnetic order is undecided, since the lowest states are too close to rank with confidence.", "The gap depends on the order: in r²SCAN+U and on the same k-points, another state, with opposed spins and no net moment, has a gap that is 0.24 eV wider."]}, "run_times": {"this_property": ["HSE06 single point with band energies (9 atoms, 4×4×4 k-mesh, bands at 1 k-point, spin-polarised): 25 s on 16 vCPUs (AMD EPYC).", "r²SCAN+U single point with independent-particle optics, 2 runs (9 atoms, 384 k-points, spin-polarised): 2.8 min (1 k-point for the optics, 31 empty bands) and 22 min (47 empty bands, k·p interpolation between the k-points) on 4 vCPUs (Intel Xeon).", "Together these used 1.8 vCPU-hours."]}}